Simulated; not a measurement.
{"formula": "Eu5Pt2", "space_group": "C2/c", "property": "electric field gradients and quadrupole couplings", "method": {"name": "r²SCAN", "program": "dft", "known_error": "These runs use the DFT code's usual PAW data, as the ground state did."}, "notes": ["The gradients are for atoms at rest. Vzz is the tensor's principal value of largest size. A coupling is the size of eQVzz/h, for the isotope's tabulated quadrupole moment Q (Stone, IAEA, INDC(NDS)-0833, 2021). A site's number counts its element's sites in the structure's order.", "Spin–orbit coupling is left out, which can move the gradients at and beside Eu and Pt. In our tests it moved some heavy elements' by next to nothing, and Bi's in Bi₂Se₃ by over half.", "We haven't compared a gradient at Eu with measurement, so the known error doesn't cover it.", "We haven't compared a gradient at Pt with measurement, so the known error doesn't cover it.", "The gradients are those of the magnetic state, whose order, uneven filling of the orbitals or slight distortion can give a site a gradient or an asymmetry that the structure's symmetry forbids. Where it makes a site's atoms differ, the largest is given. An NQR line leaves out the hyperfine field of that order, which would split it.", "The remaining notes are on the crystal's structure and ground state.", "r²SCAN puts Eu's filled 4f levels too high, which narrows the gap of a compound of divalent Eu or closes it, and its volume can be 5% too small.", "r²SCAN can choose the wrong magnetic order in a metal."], "values": {"sites": {"Eu1": {"Vzz_1e21_V_per_m2": -7.86, "asymmetry": 0.4, "isotope": "151Eu", "quadrupole_coupling_size_MHz": 172, "highest_NQR_line_MHz": 50.0}, "Eu2": {"Vzz_1e21_V_per_m2": -9.55, "asymmetry": 0.62, "isotope": "151Eu", "quadrupole_coupling_size_MHz": 209, "highest_NQR_line_MHz": 58.8}, "Eu3": {"Vzz_1e21_V_per_m2": 9.12, "asymmetry": 0.69, "isotope": "151Eu", "quadrupole_coupling_size_MHz": 199, "highest_NQR_line_MHz": 55.4}, "Pt": {"Vzz_1e21_V_per_m2": 8.91, "asymmetry": 0.76, "Vzz_axis": "along c"}}}, "structure": {"cell": {"a": 16.604, "b": 6.787, "c": 7.738, "beta": 97.31}, "sites": [["Eu", "4e", 0, 0.076, 0.25], ["Eu", "8f", 0.0906, 0.3906, 0.9201], ["Eu", "8f", 0.2182, 0.0754, 0.3198], ["Pt", "8f", 0.1092, 0.2084, 0.5803]], "relaxed_in": "r²SCAN", "starting_structure": "a calculated one from the Materials Project"}, "ground_state": {"method": "r²SCAN", "program": "dft", "energy_above_hull_meV_per_atom": 0, "magnetic_order": "ferromagnetic"}, "notes_on_the_results": {"notes": ["By Löwdin's projections in the DFT code, Pt's d orbitals hold 9.06 electrons, and dxy + dx²−y² − (dxz + dyz)/2 − dz² is +0.02, with z along the axis of Vzz. These counts move charge from anions to cations, so they compare only between sites with like neighbours, and to about 0.03 electron. A positive imbalance makes Vzz more positive, but uneven p orbitals, which aren't counted, often outweigh it.", "The gradient at Pt is what is left of large parts that cancel.", "At Eu1, Eu2 and Eu3, a coarser mesh of k-points may change the gradient by up to a quarter, or by 0.04 × 10²¹ V/m² where it is small."]}, "run_times": {"this_property": ["r²SCAN single point with electric field gradients (14 atoms, 480 k-points, spin-polarised): 4.6 min on 16 vCPUs (Intel Xeon).", "r²SCAN single point with electric field gradients on a coarser k-mesh as a check (14 atoms, 216 k-points, spin-polarised): 4.5 min on 16 vCPUs (Intel Xeon).", "r²SCAN single point (14 atoms, 240 k-points, spin-polarised): 2.8 min on 16 vCPUs (AMD EPYC).", "Together these used 3.2 vCPU-hours."]}}